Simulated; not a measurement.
{"material": "amorphous In₁₅Se₇₇Te₈", "family": "selector and phase-change alloys", "design": {"base": "Se", "second": "Te", "second_percent": 8, "third": "In", "third_percent": 15, "fourth": null, "fourth_percent": 0}, "nominal_atomic_percent": {"In": 15.0, "Se": 77.0, "Te": 8.0}, "method": "One cell of this glass, which learned potentials quenched from the melt and DFT then relaxed. One cell's values scatter about the glass's. The melts were cooled under a load, which was chosen to bring six trial glasses near their measured densities. So fast a quench leaves more disorder than a real glass has, and the composition may really crystallise or unmix. VASP then calculated the cells in r²SCAN+rVV10 at one k-point, without spin. A learned potential proposes how the ions follow a strain or a field, and directions in which it slides are pinned. That can leave one cell's modulus a fifth too high. The moduli are Voigt's averages, an upper bound. Neighbours are counted within 0.4 Å of the sum of their covalent radii but not across four-membered rings, and their means are over the atoms. The mean bond length averages each kind of bond's median. The formation energy is from the elements' crystals and molecules, with no correction. The electrons' responses are plain r²SCAN's. The spectrum is of independent electrons on a finer mesh, with the empty bands raised by HSE06's shift. Tauc's line is fitted where α is 100,000 to 400,000 per cm. The index is at 1550 nm, from that spectrum alone. The index leaves out the defects' absorption, below the Tauc gap or under 0.25 eV in r²SCAN. A nearly gapless cell's index can be a fifth from the others'.", "check_against_measurements": {"summary": "Against measurements on chalcogenide films and glasses, this method's mean error, and its root-mean-square error in a change, were: density 3% low and 4% (32 cases, and 1 with no value); Young's modulus 14% low and 20% (32 cases); index 7% high and 11% (18 cases); dielectric constant κ 4% high and 24% (8 cases, and 2 with no value); Tauc gap 22% low and 29% (27 cases). Over amorphous materials of all sorts, they were 1% high and 2% for 50 bond lengths, and 1% high and 13% for 53 coordination numbers. Between like materials the Tauc gap did no better than predicting no change. There were too few cases to judge dielectric constant κ. No formation energy or thermal conductivity was compared.", "properties": {"density": {"bar": "met", "least_change_taken_as_resolved": "10%"}, "Young's modulus": {"bar": "missed, with an error in a change of 20%, against a bar of 13% and 44% for predicting no change", "least_change_taken_as_resolved": "22%"}, "refractive index": {"bar": "missed, with an error in a change of 11%, against a bar of 3.5% and 22% for predicting no change", "least_change_taken_as_resolved": "13%"}, "mean bond length": {"bar": "missed, with an error in a change of 2.7% among films, against a bar of 2% and 22% for predicting no change", "least_change_taken_as_resolved": "4%"}, "mean coordination number": {"bar": "missed, with an error in a change of 13% (15% among films), against a bar of 10% and 69% for predicting no change", "least_change_taken_as_resolved": "17%"}}, "failed": {"Tauc gap, between like materials": "an error in a change of 29%, against a bar of 9% and 24% for predicting no change"}}, "atoms_in_the_cell": {"In": 16, "Se": 79, "Te": 8}, "density_g_per_cm3": 4.883, "youngs_modulus_gpa": 17.15, "mean_coordination": 2.641, "mean_bond_length_angstrom": 2.572, "formation_energy_ev_per_atom": -0.149, "bulk_modulus_gpa": 15.017, "shear_modulus_gpa": 6.548, "failures": [], "structure_from_the_learned_potential": {"cubic_cell_side_angstrom": 14.44, "positions_angstrom": {"In": [[6.831, 7.643, 13.496], [11.704, 13.669, 10.231], [1.739, 3.076, 0.206], [3.542, 9.168, 4.536], [14.399, 14.073, 13.113], [10.601, 2.264, 12.555], [0.229, 10.843, 11.365], [4.29, 9.713, 0.766], [6.752, 2.021, 13.793], [1.027, 4.237, 3.634], [4.732, 12.682, 3.284], [13.197, 1.808, 1.51], [3.983, 2.119, 11.648], [4.486, 6.335, 1.939], [4.45, 12.931, 13.224], [7.673, 0.792, 10.582]], "Se": [[14.272, 11.819, 2.838], [12.614, 12.197, 12.28], [4.964, 0.367, 4.845], [9.603, 10.801, 11.856], [9.89, 14.246, 3.728], [9.261, 5.077, 5.135], [11.313, 2.444, 7.034], [9.462, 12.094, 9.876], [7.114, 9.839, 8.51], [3.216, 12.02, 1.167], [2.842, 3.671, 6.059], [8.64, 8.644, 5.079], [7.036, 7.545, 8.066], [13.049, 1.16, 4.097], [9.962, 13.832, 6.166], [8.402, 3.779, 6.937], [6.589, 11.596, 14.019], [13.811, 7.555, 3.208], [5.106, 5.436, 13.936], [10.298, 1.478, 10.047], [0.309, 6.305, 4.975], [1.993, 12.676, 12.064], [10.409, 8.295, 8.421], [0.607, 13.149, 8.635], [9.179, 4.116, 13.869], [6.363, 8.392, 1.574], [11.457, 2.91, 4.716], [13.966, 4.248, 1.286], [9.271, 7.36, 0.577], [6.275, 6.473, 9.993], [3.438, 6.591, 12.67], [7.318, 10.277, 12.161], [3.885, 7.383, 6.382], [0.714, 6.51, 10.547], [14.414, 3.65, 8.432], [13.816, 1.184, 11.06], [2.064, 3.757, 12.192], [8.108, 6.59, 11.459], [6.401, 3.086, 11.363], [1.481, 5.426, 8.511], [1.825, 10.631, 5.896], [7.023, 1.007, 7.988], [3.452, 9.805, 9.323], [10.914, 10.357, 2.283], [3.194, 3.905, 2.22], [12.814, 9.699, 5.708], [8.616, 12.715, 2.569], [13.299, 7.68, 9.716], [4.417, 8.82, 12.671], [3.892, 0.214, 9.873], [11.041, 5.179, 10.169], [0.749, 1.953, 4.84], [7.828, 13.475, 7.081], [12.243, 8.323, 13.169], [2.082, 12.714, 4.774], [0.958, 0.936, 9.376], [11.627, 6.707, 3.025], [2.608, 8.178, 2.232], [4.301, 0.971, 14.016], [5.628, 13.348, 10.745], [12.407, 4.249, 11.795], [11.876, 0.609, 14.153], [5.717, 10.546, 4.314], [9.603, 9.694, 0.471], [6.158, 4.37, 7.283], [8.395, 2.453, 2.547], [10.933, 6.334, 13.479], [8.533, 0.331, 13.082], [12.856, 13.393, 7.864], [12.634, 11.745, 4.471], [9.326, 10.84, 5.56], [1.05, 0.587, 0.889], [10.079, 3.864, 1.587], [5.701, 6.078, 4.216], [1.126, 9.545, 13.459], [6.468, 3.306, 1.592], [14.103, 9.832, 9.077], [2.293, 8.335, 7.811], [6.671, 13.863, 1.905]], "Te": [[4.964, 10.859, 7.574], [11.03, 10.505, 7.625], [13.209, 10.174, 1.052], [0.121, 7.242, 13.573], [3.29, 14.096, 6.599], [10.815, 7.298, 5.441], [5.086, 3.689, 4.986], [12.177, 4.787, 7.826]]}}, "structure_relaxed_by_dft": {"cubic_cell_side_angstrom": 14.571, "positions_angstrom": {"In": [[6.825, 7.641, 13.593], [11.838, 13.79, 10.31], [2.005, 2.888, 0.288], [3.599, 9.143, 4.418], [14.451, 14.29, 13.121], [10.593, 2.194, 12.55], [0.219, 10.899, 11.746], [4.27, 9.702, 0.677], [6.887, 2.205, 13.828], [1.204, 4.077, 3.694], [4.831, 12.705, 3.122], [13.423, 1.8, 1.488], [3.956, 2.214, 11.703], [4.557, 6.237, 1.987], [4.304, 13.086, 13.303], [7.64, 0.94, 10.575]], "Se": [[14.114, 11.704, 3.13], [12.678, 12.359, 12.433], [5.258, 0.192, 4.819], [9.658, 10.999, 12.155], [9.719, 0.02, 3.772], [9.507, 5.049, 5.106], [11.558, 2.286, 7.028], [9.555, 12.078, 10.052], [6.317, 11.275, 9.242], [3.192, 12.043, 1.104], [3.079, 3.594, 6.23], [8.934, 8.405, 5.724], [7.046, 9.156, 8.446], [13.192, 1.049, 4.086], [10.052, 14.02, 6.092], [8.716, 4.008, 7.072], [6.433, 11.596, 14.012], [14.107, 7.474, 3.218], [5.132, 5.39, 14.074], [10.325, 1.409, 10.014], [0.571, 6.246, 4.954], [1.943, 12.888, 11.998], [10.377, 8.165, 9.211], [0.38, 12.894, 8.639], [9.018, 4.217, 13.312], [6.347, 8.364, 1.542], [11.634, 2.873, 4.765], [14.337, 4.195, 1.369], [9.393, 7.589, 0.501], [6.049, 7.493, 9.797], [3.426, 6.532, 12.849], [7.383, 10.246, 12.31], [3.872, 7.487, 6.415], [0.886, 6.581, 10.636], [0.575, 3.59, 8.781], [13.908, 1.149, 10.9], [1.983, 3.732, 12.42], [7.719, 6.771, 11.259], [6.379, 3.203, 11.344], [1.81, 5.557, 8.66], [1.882, 10.728, 5.807], [7.023, 0.984, 7.96], [3.146, 9.981, 9.175], [10.756, 10.367, 2.491], [3.437, 3.709, 2.344], [12.923, 9.396, 6.053], [8.625, 12.906, 2.55], [13.54, 7.649, 9.798], [4.335, 8.778, 12.746], [3.782, 0.353, 9.889], [11.643, 5.029, 10.259], [0.73, 1.777, 4.883], [8.055, 13.586, 7.251], [12.44, 8.523, 13.098], [2.213, 12.842, 4.663], [0.71, 0.631, 9.053], [11.906, 6.7, 3.206], [2.628, 8.1, 2.188], [4.387, 1.061, 14.075], [5.545, 13.707, 10.863], [12.649, 4.029, 12.041], [11.956, 0.694, 14.284], [5.746, 10.595, 4.291], [9.488, 9.944, 0.543], [6.576, 4.835, 7.449], [9.034, 2.776, 2.073], [10.851, 6.877, 13.199], [8.522, 0.333, 13.059], [12.741, 13.182, 7.904], [12.494, 11.372, 4.762], [9.411, 10.614, 6.116], [1.039, 0.43, 0.851], [10.177, 4.425, 0.798], [5.784, 6.141, 4.303], [1.01, 9.691, 13.954], [6.794, 3.284, 1.652], [14.263, 9.909, 9.404], [2.103, 8.501, 7.637], [6.706, 14.023, 1.789]], "Te": [[4.472, 11.172, 7.362], [11.059, 10.295, 8.359], [13.039, 10.258, 1.236], [0.113, 7.332, 13.735], [3.55, 14.11, 6.5], [11.226, 7.164, 5.671], [5.361, 3.81, 5.336], [12.841, 4.4, 7.933]]}}, "run_times": ["melt and quench on a learned NEP in LAMMPS, and an anneal on PET-MAD-S 1.6, 6 runs (97 to 103 atoms): 644 to 1,107 s each on 4 vCPUs (AMD EPYC).", "r²SCAN+rVV10 relaxation in VASP, 6 runs (97 to 103 atoms): 444 to 2,545 s each on 16 vCPUs (AMD EPYC, Intel Xeon).", "r²SCAN response to a field in VASP, with no result, 2 runs: 122 to 180 s each on 16 vCPUs (AMD EPYC).", "r²SCAN+rVV10 elastic constants in VASP, 6 runs (97 to 103 atoms): 687 to 1,382 s each on 16 vCPUs (AMD EPYC, Intel Xeon).", "HSE06 levels in VASP, 4 runs (97 to 103 atoms): 156 to 1,121 s each on 16 vCPUs (AMD EPYC, Intel Xeon).", "r²SCAN optical spectrum in VASP, 4 runs (97 to 103 atoms): 384 to 1,103 s each on 16 vCPUs (AMD EPYC, Intel Xeon).", "r²SCAN response to a field in VASP, 2 runs (103 atoms): 2,193 to 4,196 s each on 16 vCPUs (AMD EPYC).", "r²SCAN+rVV10 force constants in VASP (103 atoms): 904 s on 16 vCPUs (AMD EPYC)."]}